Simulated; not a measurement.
{"formula": "Pb3Bi(PO4)3", "space_group": "Cc", "property": "relaxed structure and ground state", "method": {"name": "vdW-DF2", "program": "VASP 6.6.1", "in_general": "The crystal is relaxed with density functional theory in VASP, a plane-wave PAW code, using vdW-DF2, a nonlocal van der Waals functional, with spin. DFT starts from a learned potential's guess (PET-MAD or PET-OMat) where that lies near the starting structure, and from the starting structure too where the guess goes far. A few collinear magnetic orders are tried wherever a moment survives, and the relaxation keeps the starting symmetry unless such an order lowers it. All this is at 0 K, for perfectly ordered crystals, without zero-point energy, spin–orbit coupling or a Hubbard U. VASP gives the energies, forces and stresses, and our own optimiser moves the atoms and the cell, with the stress corrected for the finite cutoff.", "caveats": ["Spin–orbit coupling, which is left out, may narrow this gap. In our tests on 266 insulators with bismuth, pooled over methods from PBE and r²SCAN to hybrids and G₀W₀, it took 0.45 eV off the gap in the median, and up to 1.7.", "The real crystal is cubic, with Pb and Bi mixed on one site. This is an ordered model of it."]}, "values": {"volume_Å3_per_atom": 16.07, "density_g_per_cm3": 6.07, "formation_energy_eV_per_atom": -2.037, "band_gap_eV": 3.46, "least_direct_gap_eV": 3.55, "magnetic_order": "none"}, "structure": {"cell": {"a": 10.696, "b": 15.108, "c": 9.253, "beta": 125.25}, "sites": [["Pb", "4a", 0, 0.0041, 0], ["Pb", "4a", 0.0801, 0.4285, 0.8603], ["Pb", "4a", 0.1088, 0.2516, 0.2065], ["Bi", "4a", 0.333, 0.1674, 0.8549], ["P", "4a", 0.2503, 0.3697, 0.6072], ["P", "4a", 0.3143, 0.0617, 0.4835], ["P", "4a", 0.4481, 0.3106, 0.227], ["O", "4a", 0.0464, 0.1317, 0.6846], ["O", "4a", 0.0831, 0.3393, 0.4506], ["O", "4a", 0.1565, 0.0755, 0.304], ["O", "4a", 0.2529, 0.407, 0.7657], ["O", "4a", 0.2771, 0.3408, 0.1155], ["O", "4a", 0.2922, 0.0703, 0.6382], ["O", "4a", 0.2998, 0.4422, 0.5301], ["O", "4a", 0.3548, 0.2851, 0.6673], ["O", "4a", 0.3775, 0.0355, 0.0021], ["O", "4a", 0.4354, 0.1282, 0.5063], ["O", "4a", 0.4563, 0.2114, 0.1807], ["O", "4a", 0.5175, 0.3223, 0.4279]], "relaxed_in": "vdW-DF2", "starting_structure": "a calculated one from the Materials Project", "before_relaxation": {"space_group": "Cc", "cell": {"a": 10.587, "b": 14.959, "c": 9.133, "beta": 125.32}, "sites": [["Pb", "4a", 0, 0.0028, 0], ["Pb", "4a", 0.0849, 0.427, 0.8633], ["Pb", "4a", 0.1113, 0.2498, 0.2033], ["Bi", "4a", 0.339, 0.1659, 0.8565], ["P", "4a", 0.2539, 0.3718, 0.611], ["P", "4a", 0.3186, 0.0629, 0.4808], ["P", "4a", 0.4476, 0.31, 0.2259], ["O", "4a", 0.0512, 0.1249, 0.7032], ["O", "4a", 0.0855, 0.3457, 0.4472], ["O", "4a", 0.168, 0.0782, 0.293], ["O", "4a", 0.2547, 0.4061, 0.771], ["O", "4a", 0.2728, 0.3321, 0.095], ["O", "4a", 0.2838, 0.076, 0.6251], ["O", "4a", 0.3099, 0.4476, 0.5456], ["O", "4a", 0.3568, 0.2863, 0.668], ["O", "4a", 0.3775, 0.0361, 0.0036], ["O", "4a", 0.448, 0.1262, 0.515], ["O", "4a", 0.4724, 0.2127, 0.1838], ["O", "4a", 0.4931, 0.3193, 0.42]]}}, "notes_on_the_results": {"notes": ["Relaxed Pb₃Bi(PO₄)₃: space group Cc, 38 atoms in the primitive cell, 16.07 Å³ per atom, 6.07 g/cm³", "Neighbours: Pb1, Pb2 and Pb3 have 6 O at 2.44 to 2.84 Å [more O from 3.32 Å]. Bi has 6 O at 2.28 to 2.59 Å. P1, P2 and P3 have 4 O at 1.55 to 1.59 Å. O1, O8 and O11 have 1 P at 1.57 to 1.58 Å, 1 Pb at 2.53 to 2.58 Å and 1 Bi at 2.57 to 2.59 Å. O2, O6 and O9 have 1 P at 1.58 to 1.59 Å, 1 Bi at 2.28 to 2.31 Å (P–O–Bi 142 to 145°) and 1 Pb at 2.77 to 2.84 Å. O3, O4, O5 and O10 have 1 P at 1.55 to 1.56 Å and 2 Pb at 2.45 to 2.76 Å. O7 and O12 have 1 P at 1.56 Å and 2 Pb (1 at 2.44 to 2.45 and 1 at 2.74 to 2.75 Å).", "Formation energy: −2.037 eV per atom, from fcc Pb (space group Fm-3m), rhombohedral Bi (space group R-3m), black P (space group Cmce; measured enthalpies usually start from red P or else from white P, which lies higher) and O₂ molecules.", "Magnetism: no moments survive from a start with parallel spins.", "Band gap (vdW-DF2): 3.46 eV, indirect, from the zone-boundary point k = (1, 0, −0.5) to a point near k = (0.09, 0.38, 0.14). The least direct gap is 3.55 eV, at a point near k = (0.07, 1, −0.46). Spin–orbit coupling, which is left out, may narrow this gap. In our tests on 266 insulators with bismuth, pooled over methods from PBE and r²SCAN to hybrids and G₀W₀, it took 0.45 eV off the gap in the median, and up to 1.7. Here k is in the reciprocal axes of the conventional cell."]}, "run_times": {"this_calculation": ["The learned potential PET-MAD, first guess at the structure, which DFT may not use (38 atoms): 12 s on 4 vCPUs (Intel Xeon).", "VASP, vdW-DF2 single point, 2 runs (38 atoms): 2.3 min (8 k-points, spin-polarised, light settings) and 7.1 min (36 k-points) on 32 vCPUs (AMD EPYC).", "The learned potential PET-OMat, finite-difference Hessian to precondition DFT's relaxation (38 atoms): 16 s on 4 vCPUs (Intel Xeon).", "VASP, vdW-DF2 relaxation (38 atoms, 8 k-points, 7 steps): 12 min on 32 vCPUs (AMD EPYC).", "VASP, vdW-DF2 single point with band energies (38 atoms, 3×3×3 k-mesh, bands at 132 k-points): 31 min on 32 vCPUs (AMD EPYC).", "Together these used 28 vCPU-hours."]}}